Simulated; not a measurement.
{"formula": "GaPO2S2", "space_group": "P1", "property": "orbital make-up of the electronic states", "method": {"name": "r²SCAN, with Löwdin's projections of the states", "program": "our DFT code", "known_error": "In our tests on 61 crystals, our DFT code and VASP agreed within 0.05 eV on a centre and 1 point on a share nine times in ten, but another choice of orbitals often changes a share by 10 to 60% of itself, and typically moves a centre by 0.1 eV, or by 0.3 for an early metal's d and 0.7 for a metal's p."}, "notes": ["Our DFT code projects the states on free atoms' orbitals, made orthogonal by Löwdin's method, and our own script averages over energy, so counts and shares are approximate.", "A shell's centre is the mean energy of the middle 80% of its filled states, over all its element's atoms, and its marks are the means around their 10% and 90% points. Its count includes its share of the bonds, so a formally empty shell has one too.", "What a shell has below the lowest energy that is counted, as in the 2s bands of N, O and F, is left out, so its count can be short.", "Energies are from the valence-band top, and states are counted down to −12 eV, or −17 for Ga 4s. A shell may have gaps between its marks, so its centre is a mean and needn't be a level. Weight in a distant band can pull a mark far out, and the centre too.", "The shares of the highest filled and the lowest empty state are means over any states that are degenerate with them. Those within 0.3 eV can differ, since a flatter band nearby can outweigh that state.", "The rest of the states lies in shells that aren't named, such as most elements' outer s, or in no orbital, as between the atoms.", "The remaining notes are on the crystal's structure and ground state.", "The gap in r²SCAN is typically 20 to 30% too narrow, by our tests."], "values": {"filled_shells": {"Ga 4s": {"electrons_per_atom": 0.7, "centre_eV": -7.8, "lower_mark_eV": -13.1, "upper_mark_eV": -2.9}, "Ga 4p": {"electrons_per_atom": 1.0, "centre_eV": -4.67, "lower_mark_eV": -8.3, "upper_mark_eV": -1.3}, "P 3p": {"electrons_per_atom": 1.4, "centre_eV": -5.73, "lower_mark_eV": -7.5, "upper_mark_eV": -2.7}, "O 2p": {"electrons_per_atom": 4.9, "centre_eV": -4.33, "lower_mark_eV": -8.1, "upper_mark_eV": -2.0}, "S 3p": {"electrons_per_atom": 4.4, "centre_eV": -2.17, "lower_mark_eV": -5.9, "upper_mark_eV": -0.5}}, "shares_within_0.3_eV_of_the_valence_band_top_percent": {"S 3p": 88, "O 2p": 6, "Ga 4p": 1, "P 3p": 1, "the rest": 3}, "shares_within_0.3_eV_of_the_conduction_band_bottom_percent": {"Ga 4s": 29, "S 3p": 19, "P 3p": 16, "O 2p": 5, "Ga 4p": 5, "the rest": 26}, "shares_of_the_highest_filled_state_percent": {"S 3p": 92, "O 2p": 4, "Ga 4p": 1, "the rest": 2}, "shares_of_the_lowest_empty_state_percent": {"Ga 4s": 29, "P 3p": 18, "S 3p": 18, "O 2p": 5, "Ga 4p": 4, "the rest": 26}}, "structure": {"cell": {"a": 5.099, "b": 5.349, "c": 5.424, "alpha": 94.08, "beta": 115.55, "gamma": 114.75}, "sites": [["Ga", "1a", 0, 0, 0], ["P", "1a", 0.4985, 0.2301, 0.7688], ["O", "1a", 0.2513, 1.0004, 0.8345], ["O", "1a", 0.7231, 0.1203, 0.7445], ["S", "1a", 0.2837, 0.3543, 0.4252], ["S", "1a", 0.759, 0.6021, 0.1072]], "relaxed_in": "r²SCAN", "starting_structure": "a calculated one from the Open Quantum Materials Database"}, "ground_state": {"method": "r²SCAN", "program": "our DFT code", "energy_above_hull_meV_per_atom": 83, "magnetic_order": "none"}, "run_times": {"this_property": ["Our DFT code, r²SCAN single point with density of states (6 atoms, 252 k-points, 2,016-point k-mesh for the density of states): 62 s on 16 vCPUs (Intel Xeon)."]}}